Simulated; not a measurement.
{"property": "hyperfine couplings of a paramagnetic defect, as ESR and ENDOR would see them", "host": "monoclinic ZrO₂", "formula": "ZrO2", "defect": "Ca on a site of Zr next to a vacancy of O", "symbol": "Ca_Zr–v_O", "charge": 1, "spin_S": "1/2", "lies_on": "site 2 of O's 2 kinds (3 Zr at a mean 2.09 Å in the crystal)", "method": "Every coupling is calculated by DFT, and not measured, in the plane-wave PAW program VASP 6.6.1 (a patched build), with the tensors as in Szász, Hornos, Marsman and Gali (Phys. Rev. B 88, 075202). Each is under its method's name: the screened hybrid HSE06; DD-PBE0, an unscreened hybrid with a share of 1/ε∞ = 0.206 of exact exchange (with ε∞ from r²SCAN in our DFT code); the meta-GGA r²SCAN; or the GGA PBEsol. With less exact exchange a trapped carrier tends to spread further. The cell has 144 sites, on r²SCAN's lattice from our DFT code, with the Γ point alone, a cutoff of 400 eV and the PAW files Ca_sv_GW, O and Zr_sv_GW. The starting structure and the spin came from an earlier search over sites, shapes and spins, in r²SCAN and HSE06 in our DFT code. HSE06 relaxed it at that spin, aiming at forces under 0.05 eV/Å. Each method was then made self-consistent at that one structure and spin, from HSE06's orbitals. The contact term includes VASP's perturbative term for the core's polarisation at O, which VASP finds with a GGA's potential in every method. It leaves out the frozen core's polarisation at Ca and Zr. The calculation is scalar-relativistic, with no spin–orbit coupling, and so has no g shift and no orbital term. It has no vibrations either. Nuclear spins, moments and abundances are from EasySpin's table, after Stone (IAEA INDC(NDS)-0658 and 0650).", "lab_check": "For nuclei other than transition-metal guests' own, the method passed its check against 73 measured couplings of 45 centres: HSE06's median error in a coupling's size was 7%, with 65 within 30%. DD-PBE0's was 7%, r²SCAN's 10% and PBEsol's 19%. HSE06's median error in 16 measured quadrupole couplings' sizes was 8%, and 58 of 71 centres had the point group of their source's model. Signs weren't checked, and many of the measured values were read from abstracts or from others' tables. Another 8 measured centres have no finished calculation.", "known_error": "In tests in HSE06 on a few centres, the largest coupling of the atom with the most spin changed by up to 7% in a cell twice as large (5 centres, in SiC, AlN, Si₃N₄ and HfO₂), by up to 3% with a higher cutoff and finer grids (9 centres), and by under 1% when relaxed further (10). In the first two of those tests, weaker couplings changed by up to 11% and 6%. All of those were at the Γ point. For five more centres in smaller cells of InGaZnO₄, In₂O₃ and ZnO, three of them at a mean-value point, the higher cutoff and finer grids changed none by over 4%. In narrower gaps the spin reaches further, and the errors are larger: for Se⁺ in Si, in PBEsol, 512 sites on a mesh changed the nearest Si's coupling by about 20%, and a weaker one by over a factor of two. Each PAW file was tested on a few small radicals or free ions, against all-electron X2C in PySCF in the same functional, with the coupling's operator by our own code. Each isotope below has VASP's error in a for the worst test with s-like spin, and for the worst with pure p or d spin, whose a comes from polarisation alone, where there was such a test. Those errors are percentages of the all-electron HSE06 value, and a positive one lies on the side away from zero. With p or d spin, much of r²SCAN's and PBEsol's difference from HSE06 in a is this error in the core's treatment, so b and the atoms' spins compare the functionals more fairly. The field gradients weren't tested in that way. Quadrupole couplings of B, Zn, Ga, Ge and In may be somewhat off. Searching 61 defects again, with three times the random moves, found a lower state at 7 of their 183 stable charges (4%).", "definitions": "Couplings are for H = S·A·I, with the state's whole spin S, and include the sign of the isotope's magnetic moment. The isotropic part a is the contact term. The axial part b is half of the dipolar principal value of largest size, so an axial tensor has a + 2b along its axis and a − b across it. At g = 2, 28.0 MHz splits a line by 1 mT. Vzz is the electric field gradient's principal value of largest size, and η is |Vxx − Vyy|/|Vzz|. In the methods other than HSE06, b and Vzz are from the principal values whose axes lie nearest to HSE06's. An atom's spin is the net spin, in electrons, of all the space that is nearer to it than to any other atom, so a vacancy's is shared among its neighbours. The parts by angular momentum are those within its PAW sphere, which misses much of a diffuse orbital and can take in some of a neighbour's. Places are in Å from the defect's middle. They and the axes are in the Cartesian frame of the primitive cell below. A small v is a vacancy.", "notes": ["In the search this charge was never the lowest, at any Fermi level in the gap, so it would be seen only out of equilibrium, as after light or irradiation.", "A small a of Zr is rough, and wasn't used in finding the point group. The couplings were calculated with VASP's fine grid doubled. "], "structure_in_HSE06": {"in_words": "One Ca lies on a 7-fold site of Zr, with 6 O at 2.21 to 2.33 Å. A 3-fold site of O is empty, 2.13 Å from the Ca.", "atoms_as_element_x_y_z_spin": ["Ca 0.93 -0.50 0.15 0.00", "O -2.86 0.90 -0.93 0.00", "O 1.59 1.00 1.63 0.00", "O -0.08 -1.32 -1.70 0.03", "O -0.62 -1.92 1.01 0.84", "O 2.46 -1.78 -0.94 0.00", "Zr -2.23 2.18 0.67 0.00", "O 2.00 1.06 -1.13 0.00", "O 1.95 -1.72 1.85 0.00", "Zr -1.69 -0.29 -2.21 0.00", "O -1.26 1.17 2.24 0.00", "O -0.48 1.30 -2.72 0.00", "O -0.38 3.01 0.77 0.00"]}, "spin_on_all_atoms_by_element": {"HSE06": {"Ca": 0.0, "O": 1.03, "Zr": -0.03}, "DD-PBE0": {"Ca": 0.0, "O": 1.03, "Zr": -0.03}, "r²SCAN": {"Ca": 0.0, "O": 1.04, "Zr": -0.04}, "PBEsol": {"Ca": 0.0, "O": 1.03, "Zr": -0.03}}, "isotopes": {"⁴³Ca": {"I": "7/2", "γ/2π_MHz/T": -2.869, "Q_barn": -0.0408, "natural_abundance_percent": 0.135, "tests_on_radicals": {"with s-like spin": {"all_electron_a_in_HSE06_MHz": -299, "VASP's_error_percent": {"HSE06": 2, "r²SCAN": 3, "PBEsol": 3}}, "VASP's_error_in_b_in_HSE06_percent": -3}}, "¹⁷O": {"I": "5/2", "γ/2π_MHz/T": -5.774, "Q_barn": -0.0256, "natural_abundance_percent": 0.038, "tests_on_radicals": {"with s-like spin": {"all_electron_a_in_HSE06_MHz": -275, "VASP's_error_percent": {"HSE06": 3, "r²SCAN": 15, "PBEsol": 6}}, "with pure p spin": {"all_electron_a_in_HSE06_MHz": -58.8, "VASP's_error_percent": {"HSE06": 5, "r²SCAN": 69, "PBEsol": 19}}, "VASP's_error_in_b_in_HSE06_percent": 2}}, "⁹¹Zr": {"I": "5/2", "γ/2π_MHz/T": -3.975, "Q_barn": -0.176, "natural_abundance_percent": 11.22, "tests_on_radicals": {"with pure d spin": {"all_electron_a_in_HSE06_MHz": 241, "VASP's_error_percent": {"HSE06": 16, "r²SCAN": 58}}, "with s-like spin": {"all_electron_a_in_HSE06_MHz": -255, "VASP's_error_percent": {"HSE06": -12, "r²SCAN": -9, "PBEsol": -10}}, "VASP's_error_in_b_in_HSE06_percent": 0}}}, "about_the_shells": "No symmetry was imposed on the runs. The approximate point group has those of the crystal's operations that keep the nearby atoms within 0.07 Å (0.2 Å in a flexible network, if its bonds match), and the main spins and their couplings within 15%, in HSE06 or on a mesh if one was run. Spins and tensors are averaged over it, since the supercell and its k-point often have less symmetry than the defect. Where they split like nuclei by more than that, the group found is too low. A shell is the nuclei of one element that lie about as far from the defect's middle and whose principal values match within about 5% of the largest, by symmetry or by chance. Its values are their mean, and its place, neighbours and axis are those of one of them. Only the defect's own atoms, those with the most spin and the most strongly coupled are given, and none that lies nearly as close to the defect's image in the next cell. The values are for one frozen structure, whose spin can be gathered on fewer atoms than ESR finds. A real centre that hops or tunnels between like distortions shows their average, and one on another of the host's sites may differ.", "approximate_point_group": "C1", "shells": [{"nucleus": "⁴³Ca", "count": 1, "role": "the defect's own", "place_Å": "0.93 -0.50 0.15", "from_the_nearest_atom_with_the_most_spin_Å": 2.27, "neighbours": "6 O at 2.21 to 2.33 Å", "spin_on_each_atom": {"HSE06": 0.0, "DD-PBE0": 0.0, "r²SCAN": -0.001, "PBEsol": 0.0}, "spin_in_its_sphere_in_HSE06": {"s": -0.001, "d": -0.001}, "isotropic_a_MHz": {"HSE06": 2.04, "DD-PBE0": 2.04, "r²SCAN": 2.46, "PBEsol": 2.01}, "axial_b_MHz": {"HSE06": -0.67, "DD-PBE0": -0.66, "r²SCAN": -0.64, "PBEsol": -0.48}, "principal_values_in_HSE06_MHz": [2.76, 2.67, 0.7], "axis_of_b_in_HSE06": "0.45 0.88 -0.15", "quadrupole_coupling_eQVzz/h_MHz": {"HSE06": -5.88, "DD-PBE0": -5.88, "r²SCAN": -6.01, "PBEsol": -5.79}, "η_in_HSE06": 0.49}, {"nucleus": "¹⁷O", "count": 1, "role": "the one with the most spin in HSE06", "place_Å": "-0.62 -1.92 1.01", "neighbours": "2 Zr at 2.15 to 2.25 Å and 1 Ca at 2.27 Å", "spin_on_each_atom": {"HSE06": 0.836, "DD-PBE0": 0.812, "r²SCAN": 0.749, "PBEsol": 0.591}, "spin_in_its_sphere_in_HSE06": {"s": 0.012, "p": 0.667}, "isotropic_a_MHz": {"HSE06": -45.0, "DD-PBE0": -41.3, "r²SCAN": -87.6, "PBEsol": -22.5}, "core's_part_of_a_in_HSE06_MHz": 105, "axial_b_MHz": {"HSE06": -123, "DD-PBE0": -120, "r²SCAN": -112, "PBEsol": -86.3}, "principal_values_in_HSE06_MHz": [-291, 78.9, 77.5], "axis_of_b_in_HSE06": "-0.49 0.39 0.78", "quadrupole_coupling_eQVzz/h_MHz": {"HSE06": -14.7, "DD-PBE0": -14.3, "r²SCAN": -13.1, "PBEsol": -9.61}, "η_in_HSE06": 0.05}, {"nucleus": "¹⁷O", "count": 1, "place_Å": "-0.85 -1.33 3.46", "from_the_nearest_atom_with_the_most_spin_Å": 2.53, "neighbours": "3 Zr at 2.05 to 2.22 Å", "spin_on_each_atom": {"HSE06": 0.095, "DD-PBE0": 0.104, "r²SCAN": 0.118, "PBEsol": 0.138}, "spin_in_its_sphere_in_HSE06": {"s": 0.003, "p": 0.085}, "isotropic_a_MHz": {"HSE06": -19.4, "DD-PBE0": -18.4, "r²SCAN": -24.1, "PBEsol": -12.3}, "core's_part_of_a_in_HSE06_MHz": 13.8, "axial_b_MHz": {"HSE06": -16.3, "DD-PBE0": -17.6, "r²SCAN": -19.7, "PBEsol": -21.4}, "principal_values_in_HSE06_MHz": [-52.0, -3.36, -2.78], "axis_of_b_in_HSE06": "-0.07 -0.04 1.00", "quadrupole_coupling_eQVzz/h_MHz": {"HSE06": -1.82, "DD-PBE0": -1.95, "r²SCAN": -2.08, "PBEsol": -2.28}, "η_in_HSE06": 0.72}, {"nucleus": "¹⁷O", "count": 1, "place_Å": "-0.08 -1.32 -1.70", "from_the_nearest_atom_with_the_most_spin_Å": 2.83, "neighbours": "2 Zr at 1.98 to 2.08 Å and 1 Ca at 2.27 Å", "spin_on_each_atom": {"HSE06": 0.03, "DD-PBE0": 0.034, "r²SCAN": 0.048, "PBEsol": 0.069}, "spin_in_its_sphere_in_HSE06": {"s": 0.001, "p": 0.027}, "isotropic_a_MHz": {"HSE06": -5.84, "DD-PBE0": -5.77, "r²SCAN": -9.12, "PBEsol": -5.11}, "core's_part_of_a_in_HSE06_MHz": 4.44, "axial_b_MHz": {"HSE06": -5.44, "DD-PBE0": -6.07, "r²SCAN": -8.23, "PBEsol": -10.7}, "principal_values_in_HSE06_MHz": [-16.7, -0.53, -0.27], "axis_of_b_in_HSE06": "-0.24 -0.50 0.83", "quadrupole_coupling_eQVzz/h_MHz": {"HSE06": 1.36, "DD-PBE0": 1.39, "r²SCAN": 1.53, "PBEsol": 1.58}, "η_in_HSE06": 0.56}, {"nucleus": "¹⁷O", "count": 1, "place_Å": "-3.23 -1.66 1.78", "from_the_nearest_atom_with_the_most_spin_Å": 2.73, "neighbours": "4 Zr at 2.15 to 2.27 Å", "spin_on_each_atom": {"HSE06": 0.019, "DD-PBE0": 0.019, "r²SCAN": 0.021, "PBEsol": 0.021}, "spin_in_its_sphere_in_HSE06": {"s": 0.001, "p": 0.018}, "isotropic_a_MHz": {"HSE06": -4.33, "DD-PBE0": -3.87, "r²SCAN": -4.3, "PBEsol": -1.63}, "core's_part_of_a_in_HSE06_MHz": 2.88, "axial_b_MHz": {"HSE06": -3.78, "DD-PBE0": -3.88, "r²SCAN": -4.13, "PBEsol": -3.81}, "principal_values_in_HSE06_MHz": [-11.9, -0.59, -0.5], "axis_of_b_in_HSE06": "0.96 -0.05 -0.27", "quadrupole_coupling_eQVzz/h_MHz": {"HSE06": -0.83, "DD-PBE0": -0.84, "r²SCAN": -0.86, "PBEsol": -0.83}, "η_in_HSE06": 0.61}, {"nucleus": "⁹¹Zr", "count": 1, "place_Å": "-2.22 -3.29 0.55", "from_the_nearest_atom_with_the_most_spin_Å": 2.15, "neighbours": "7 O at 2.03 to 2.27 Å", "spin_on_each_atom": {"HSE06": -0.012, "DD-PBE0": -0.012, "r²SCAN": -0.014, "PBEsol": -0.012}, "spin_in_its_sphere_in_HSE06": {"s": -0.003, "p": -0.001, "d": -0.01}, "isotropic_a_MHz": {"HSE06": 10.3, "DD-PBE0": 9.66, "r²SCAN": 9.48, "PBEsol": 6.99}, "axial_b_MHz": {"HSE06": 0.4, "DD-PBE0": 0.35, "r²SCAN": 0.29, "PBEsol": 0.09}, "principal_values_in_HSE06_MHz": [11.1, 10.2, 9.64], "axis_of_b_in_HSE06": "0.47 0.75 0.47", "quadrupole_coupling_eQVzz/h_MHz": {"HSE06": -14.1, "DD-PBE0": -14.0, "r²SCAN": -14.1, "PBEsol": -13.6}, "η_in_HSE06": 0.28}, {"nucleus": "⁹¹Zr", "count": 1, "place_Å": "0.41 -2.80 2.81", "from_the_nearest_atom_with_the_most_spin_Å": 2.25, "neighbours": "7 O at 2.05 to 2.25 Å", "spin_on_each_atom": {"HSE06": -0.014, "DD-PBE0": -0.014, "r²SCAN": -0.014, "PBEsol": -0.012}, "spin_in_its_sphere_in_HSE06": {"s": -0.003, "p": -0.001, "d": -0.011}, "isotropic_a_MHz": {"HSE06": 9.93, "DD-PBE0": 9.66, "r²SCAN": 9.7, "PBEsol": 8.12}, "axial_b_MHz": {"HSE06": 0.45, "DD-PBE0": 0.43, "r²SCAN": 0.41, "PBEsol": 0.32}, "principal_values_in_HSE06_MHz": [10.8, 9.83, 9.14], "axis_of_b_in_HSE06": "-0.28 0.69 -0.67", "quadrupole_coupling_eQVzz/h_MHz": {"HSE06": -30.5, "DD-PBE0": -30.3, "r²SCAN": -29.6, "PBEsol": -28.9}, "η_in_HSE06": 0.45}, {"nucleus": "¹⁷O", "count": 1, "place_Å": "-0.89 -4.62 -0.20", "from_the_nearest_atom_with_the_most_spin_Å": 2.96, "neighbours": "3 Zr at 2.03 to 2.17 Å", "spin_on_each_atom": {"HSE06": 0.019, "DD-PBE0": 0.021, "r²SCAN": 0.027, "PBEsol": 0.037}, "spin_in_its_sphere_in_HSE06": {"s": 0.001, "p": 0.018}, "isotropic_a_MHz": {"HSE06": -2.9, "DD-PBE0": -2.71, "r²SCAN": -4.19, "PBEsol": -1.79}, "core's_part_of_a_in_HSE06_MHz": 2.96, "axial_b_MHz": {"HSE06": -3.63, "DD-PBE0": -3.9, "r²SCAN": -4.73, "PBEsol": -5.95}, "principal_values_in_HSE06_MHz": [-10.2, 0.91, 0.54], "axis_of_b_in_HSE06": "0.46 0.89 0.01", "quadrupole_coupling_eQVzz/h_MHz": {"HSE06": -0.87, "DD-PBE0": -0.87, "r²SCAN": -0.91, "PBEsol": -0.9}, "η_in_HSE06": 0.68}], "agreement_between_methods": {"about": "Each is against HSE06. The overlap is 1 − Σ|s − s′|/Σ(|s| + |s′|) over all atoms, and is 1 where their spins are the same. The counts and the mean are over the shells above that have a principal value of 5 MHz or more in HSE06, and the mean is of the changes' sizes, in the principal value whose axis lies nearest to that of HSE06's largest. DD-PBE0 has nearly HSE06's share of exact exchange in this host, so their agreement is little test.", "DD-PBE0": {"overlap_of_the_atoms'_spins": 0.98, "shells_with_the_same_sign_of_a": "7 of 7", "same_strongest_shell": true, "mean_change_in_the_largest_principal_value_percent": 4}, "r²SCAN": {"overlap_of_the_atoms'_spins": 0.91, "shells_with_the_same_sign_of_a": "7 of 7", "same_strongest_shell": true, "mean_change_in_the_largest_principal_value_percent": 19}, "PBEsol": {"overlap_of_the_atoms'_spins": 0.76, "shells_with_the_same_sign_of_a": "7 of 7", "same_strongest_shell": true, "mean_change_in_the_largest_principal_value_percent": 30}}, "host_crystal": {"space_group": "P2_1/c", "primitive_cell_Å": ["5.1534 0.0000 -0.0098", "0.0000 5.2249 0.0000", "-0.8617 0.0000 5.2606"], "supercell_matrix": [[-1, -2, -1], [1, -2, 1], [-2, 1, 1]], "nearest_image_Å": 12.5}, "run_times": ["a rough start in PBEsol or PBEsol+U, an HSE06 relaxation, and the couplings in HSE06 and then in the three other methods, in VASP (143 atoms): 9,844 s on 16 vCPUs (AMD EPYC)."]}